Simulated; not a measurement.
{"formula": "C8H13F2N3O3S", "space_group": "P2_1", "property": "relaxed structure and formation energy", "method": {"name": "r²SCAN+rVV10", "program": "dft", "known_error": "On molecular and organic crystals with hydrogen in our tests, none with a Hubbard U, it put 14 formation energies 0.1 eV per atom below their measured enthalpies, and made volumes 5% too small, on average. Its competing phases and elements may have used any of our builds. Put on one zero, their energies agreed within 0.13 meV per atom in nine of ten, but about one magnetic run in fifty ended in another state."}, "notes": ["The hull is built from a list of measured and predicted phases of these elements, in the same method. Most of those were relaxed by a learned potential and then loosely by DFT, which in a few left the potential's cell as it was.", "The formation energy leaves out zero-point energy, which matters with so much hydrogen, and in our tests those of compounds rich in N–H bonds lay 0.06 to 0.19 eV per atom below their measured enthalpies.", "The cohesive energy is relative to free atoms, and not to free molecules.", "An organic compound can lie far above the hull and still keep, since its bonds change only over high barriers.", "The groups are judged by their atoms' distances, and leave out bonds to metals.", "A label such as C1 counts that element's sites, in the structure's order.", "The formation energy is relative to graphite, H₂ molecules, O₂ molecules, N₂ molecules, orthorhombic S₈ and F₂ molecules.", "Our list of phases has no other structure of this formula, so none was compared.", "In a crystal of molecules, the gap in r²SCAN+rVV10 was typically 35 to 45% narrower than by G₀W₀ in our tests."], "values": {"formation_energy_eV_per_atom": -0.504, "energy_above_hull_meV_per_atom": 203, "cohesive_energy_eV_per_atom": 4.5, "band_gap_eV": 3.19, "gap_is_direct": true, "least_direct_gap_eV": 3.19, "density_g_per_cm3": 1.73, "volume_Å3_per_atom": 8.61, "magnetic_order": "none", "covalent_groups_of_non_metals_per_formula_unit": {"C8H12N3O3S": 1, "FH": 1}, "dimensions_of_bonding": 0, "is_polar": true, "nearest_neighbours_Å": {"H–O": 0.98, "H–N": 1.01, "H–F": 1.03, "C–H": 1.08, "C–O": 1.23, "C–N": 1.31, "C–S": 1.8}, "neighbours": {"C1": "1 H at 1.08 Å and 2 C at 1.36 and 1.41 Å (C–C–C 118°)", "C2": "1 O at 1.23 Å and 2 N at 1.36 and 1.38 Å", "C3": "2 H at 1.08 and 1.09 Å (110° apart), 1 C at 1.52 Å and 1 S at 1.80 Å (C–C–S 104°)", "C4": "1 H at 1.08 Å, 1 C at 1.36 Å and 1 N at 1.36 Å (C–C–N 122°)", "C5": "2 N at 1.31 and 1.36 Å and 1 C at 1.41 Å", "C6": "1 H at 1.09 Å, 1 O at 1.40 Å, 1 N at 1.50 Å and 1 C at 1.52 Å", "C7": "1 H at 1.09 Å, 1 O at 1.44 Å, 1 C at 1.51 Å (O–C–C 110°) and 1 S at 1.82 Å", "C8": "2 H at 1.09 Å (109° apart), 1 O at 1.42 Å and 1 C at 1.51 Å (O–C–C 109°)", "H1, H2, H3, H4, H8, H9, H10 and H12": "1 C at 1.08 to 1.09 Å", "H5": "1 N at 1.06 Å, facing 1 F at 1.54 Å (N–H···F 169°)", "H6": "1 O at 0.98 Å, facing 1 O at 1.72 Å (O–H···O 168°)", "H7": "1 N at 1.02 Å, facing 1 F at 2.00 Å (N–H···F 154°)", "H11": "1 N at 1.01 Å, facing 1 O at 2.04 Å (N–H···O 125°)", "H13": "2 F at 1.03 and 1.28 Å (176° apart)", "O1": "1 C at 1.23 Å", "O2": "1 H at 0.98 Å and 1 C at 1.42 Å", "O3": "2 C at 1.40 and 1.44 Å (113° apart)", "N1": "3 C (1 at 1.36, 1 at 1.38 and 1 at 1.50 Å)", "N2": "1 H at 1.06 Å and 2 C at 1.36 Å (C–N–C 124°)", "N3": "2 H at 1.01 and 1.02 Å (116° apart) and 1 C at 1.31 Å", "S": "2 C at 1.80 and 1.82 Å (87° apart)", "F1": "1 H at 1.03 Å", "F2": "1 H at 1.28 Å"}, "lowest_mixture_of_other_formulas": [{"formula": "NH4F", "space_group": "P-43m", "share_of_atoms": 0.4, "formation_energy_eV_per_atom": -0.962, "structure_is_from": "our own calculations"}, {"formula": "NH4HCO3", "space_group": "Pccn", "share_of_atoms": 0.333, "formation_energy_eV_per_atom": -0.965, "structure_is_from": "the Materials Project"}, {"formula": "C", "share_of_atoms": 0.233}, {"formula": "S", "share_of_atoms": 0.033}], "energy_above_that_mixture_meV_per_atom": 203}, "structure": {"cell": {"a": 5.265, "b": 11.868, "c": 8.57, "beta": 105.31}, "sites": [["C", "2a", 0.0128, 0, 0.1569], ["C", "2a", 0.0236, 0.2348, 0.1755], ["C", "2a", 0.0705, 0.7792, 0.4895], ["C", "2a", 0.1249, 0.5566, 0.7547], ["C", "2a", 0.1638, 0.0632, 0.074], ["C", "2a", 0.2621, 0.7345, 0.6423], ["C", "2a", 0.3737, 0.6353, 0.4291], ["C", "2a", 0.4507, 0.5152, 0.4066], ["H", "2a", 0.0069, 0.9091, 0.1492], ["H", "2a", 0.1165, 0.3056, 0.4918], ["H", "2a", 0.1612, 0.849, 0.4411], ["H", "2a", 0.2503, 0.5134, 0.6927], ["H", "2a", 0.2776, 0.2256, 0.0289], ["H", "2a", 0.2707, 0.4395, 0.2051], ["H", "2a", 0.3218, 0.9322, 0.9797], ["H", "2a", 0.3387, 0.4561, 0.4603], ["H", "2a", 0.3653, 0.8026, 0.7192], ["H", "2a", 0.3401, 0.0062, 0.5312], ["H", "2a", 0.4086, 0.0625, 0.923], ["H", "2a", 0.4774, 0.6934, 0.3686], ["H", "2a", 0.4772, 0.3218, 0.8294], ["O", "2a", 0.0333, 0.3379, 0.1885], ["O", "2a", 0.4122, 0.4947, 0.2393], ["O", "2a", 0.4432, 0.663, 0.5993], ["N", "2a", 0.1194, 0.6707, 0.7437], ["N", "2a", 0.1545, 0.1773, 0.0827], ["N", "2a", 0.3118, 0.0174, 0.9897], ["S", "2a", 0.0231, 0.6614, 0.3518], ["F", "2a", 0.4685, 0.3575, 0.7179], ["F", "2a", 0.4986, 0.2827, 0.9711]], "relaxed_in": "r²SCAN+rVV10", "before_relaxation": {"source": "a measured one from the Crystallography Open Database", "space_group": "P2_1", "cell": {"a": 5.36, "b": 12.021, "c": 8.631, "beta": 104.55}, "sites": [["C", "2a", 0.0122, 0, 0.1509], ["C", "2a", 0.0319, 0.2316, 0.1735], ["C", "2a", 0.0665, 0.7761, 0.4938], ["C", "2a", 0.1204, 0.5561, 0.7597], ["C", "2a", 0.165, 0.0627, 0.0688], ["C", "2a", 0.2514, 0.7328, 0.6457], ["C", "2a", 0.3687, 0.6355, 0.4331], ["C", "2a", 0.446, 0.5167, 0.4125], ["H", "2a", 0.0036, 0.9212, 0.143], ["H", "2a", 0.1005, 0.2978, 0.4855], ["H", "2a", 0.1404, 0.8411, 0.4508], ["H", "2a", 0.2237, 0.5155, 0.7047], ["H", "2a", 0.2483, 0.2133, 0.0252], ["H", "2a", 0.3002, 0.446, 0.2169], ["H", "2a", 0.3087, 0.943, 0.9738], ["H", "2a", 0.3381, 0.4651, 0.4572], ["H", "2a", 0.3435, 0.7969, 0.7089], ["H", "2a", 0.3715, 0.0049, 0.5299], ["H", "2a", 0.396, 0.0575, 0.9325], ["H", "2a", 0.4662, 0.6864, 0.3779], ["H", "2a", 0.482, 0.317, 0.831], ["O", "2a", 0.0426, 0.3341, 0.1857], ["O", "2a", 0.4116, 0.4959, 0.2463], ["O", "2a", 0.4326, 0.6616, 0.6035], ["N", "2a", 0.1105, 0.6692, 0.7459], ["N", "2a", 0.1616, 0.1745, 0.0807], ["N", "2a", 0.3053, 0.0159, 0.9822], ["S", "2a", 0.0268, 0.6603, 0.3575], ["F", "2a", 0.4624, 0.3559, 0.721], ["F", "2a", 0.4973, 0.2802, 0.9713]]}}, "measured": ["Measured at 100 K: a = 5.360 Å, b = 12.021 Å, c = 8.631 Å and β = 104.55° (CrystEngComm, 2015; COD 7219135). The relaxed volume is 4.0% smaller. In the measured cell, the relaxed fractional coordinates put every atom but H within 0.08 Å of its measured place, and every H within 0.21 Å. A measured place of H is often rough, above all where it was found with X-rays, which hardly see H and put it too near the atom that it is bonded to."], "notes_on_the_results": {"notes": ["DFT reaches this structure both by itself and after a learned potential has taken the relaxation's first steps. No distortion of lower symmetry was looked for, except any that an order of spins or orbitals brings, so the crystal may be unstable against one.", "The strongest bonds, judged by their lengths, form separate C₈H₁₂O₃N₃S and HF₂ groups, and the shortest contact between those is H–F at 1.54 Å. Between atoms other than H it is N–F at 2.58 Å.", "The NH₄F in the mixture lies 11 meV per atom below a measured form, which is in space group P6_3mc (COD 2107259).", "No moments survive from a start with parallel spins.", "The band gap is direct, at the zone-boundary point k = (0.5, 0, −0.5). Here k is in the reciprocal axes of the conventional cell."]}, "run_times": {"relaxation_and_ground_state": ["The learned potential PET-MAD, first guess at the structure, which DFT may not use (60 atoms): 54 s on 4 vCPUs (AMD EPYC).", "r²SCAN+rVV10 single point, 2 runs (60 atoms, spin-polarised): 16 s (20 k-points) and 21 s (24 k-points) on 16 vCPUs.", "r²SCAN+rVV10 relaxation, 5 runs (60 atoms): from 14 s (24 k-points, 2 steps) to 95 s (20 k-points, 17 steps) on 16 vCPUs, summing to 3.3 min.", "r²SCAN+rVV10 single point with band energies, 3 runs (60 atoms, 24 k-points): from 16 s (bands at 17 k-points) to 31 s (bands at 30 k-points) on 16 vCPUs (AMD EPYC), summing to 74 s.", "Together these used 86 vCPU-minutes."]}}